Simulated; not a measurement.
{"formula": "Sr2Bi2O5", "space_group": "Pnma", "property": "the gap and the moments in a hybrid functional", "method": {"name": "a hybrid functional, starting from the crystal as relaxed in r²SCAN", "program": "dft", "settings": {"hybrid": "r2SCAN0"}, "run_in": "r²SCAN0", "as_run": ["The DFT code calculated the crystal as relaxed in r²SCAN, with no atom moved, in r²SCAN0, which has 25% exact exchange at every range, with the rest of exchange and correlation from r²SCAN."], "in_general": "Bands and any moments are made self-consistent in the hybrid from the ground state's magnetic order, with atoms held and without spin–orbit coupling. The less a crystal screens, the more exact exchange it needs. In our tests against 125 nonmagnetic solids' measured gaps, HSE06 was mostly nearer where PBE0 gave under 5 eV, which averaged 0.5 too wide. PBE0 was nearer above. Beyond 6.5 eV both fell short. The DFT code gives the levels and the moments, and our own scripts find the band edges among them.", "caveats": ["Spin–orbit coupling, which is left out, may narrow this gap. In our tests on 266 insulators with bismuth, pooled over methods from PBE and r²SCAN to hybrids and G₀W₀, it took 0.45 eV off the gap in the median, and up to 1.7.", "It has also been described in Cmcm. This is the ordered structure in its subgroup Pnma."]}, "notes": ["The DFT code calculated the crystal as relaxed in r²SCAN, with no atom moved, in r²SCAN0, which has 25% exact exchange at every range, with the rest of exchange and correlation from r²SCAN."], "structure": {"cell": {"a": 14.389, "b": 6.184, "c": 7.671}, "sites": [["Sr", "4c", 0.0533, 0.25, 0.1233], ["Sr", "4c", 0.0661, 0.25, 0.6267], ["Bi", "4c", 0.3089, 0.25, 0.3691], ["Bi", "4c", 0.3162, 0.25, 0.8837], ["O", "4c", 0.2582, 0.25, 0.6283], ["O", "8d", 0.0863, 0.5102, 0.3674], ["O", "8d", 0.0928, 0.511, 0.8821]], "relaxed_in": "r²SCAN", "starting_structure": "a calculated one from the Materials Project"}, "values": {"band_gap_by_r²SCAN0_in_eV": 4.15}, "notes_on_the_results": {"notes": ["Band gap (r²SCAN0): 4.15 eV, indirect, from Γ to a point near k = (0, 0.27, 0). At their nearest, the two edges' k-points lie 0.28 Å⁻¹ apart. The least direct gap is 4.22 eV, at a point near k = (0, 0.2, 0). Spin–orbit coupling, which is left out, may narrow this gap. In our tests on 266 insulators with bismuth, pooled over methods from PBE and r²SCAN to hybrids and G₀W₀, it took 0.45 eV off the gap in the median, and up to 1.7. r²SCAN's own gap is 2.67 eV, and its least direct gap is 2.72 eV. Here k is in the reciprocal axes of the conventional cell."]}, "run_times": {"this_calculation": ["r²SCAN0 single point with band energies (36 atoms, 18 k-points, bands at 7 k-points): 47 s on 32 vCPUs (AMD EPYC)."]}}